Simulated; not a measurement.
{"formula": "Y2MgRh5Si2", "space_group": "P4/mbm", "property": "orbital make-up of the electronic states", "method": {"name": "r²SCAN, with Löwdin's projections of the states", "program": "our DFT code", "known_error": "In our tests on 61 crystals, our DFT code and VASP agreed within 0.05 eV on a centre and 1 point on a share nine times in ten, but another choice of orbitals often changes a share by 10 to 60% of itself, and typically moves a centre by 0.1 eV, or by 0.3 for an early metal's d and 0.7 for a metal's p."}, "notes": ["Our DFT code projects the states on free atoms' orbitals, made orthogonal by Löwdin's method, and our own script averages over energy, so counts and shares are approximate.", "A shell's centre is the mean energy of the middle 80% of its filled states, over all its element's atoms, and its marks are the means around their 10% and 90% points. Its count includes its share of the bonds, so a formally empty shell has one too.", "Energies are from the Fermi level, and states are counted down to −12 eV, or −17 for Y 4d and Si 3p. A shell may have gaps between its marks, so its centre is a mean and needn't be a level. Weight in a distant band can pull a mark far out, and the centre too.", "Densities of states are of both spins, and are converged to about 5%, except beside narrow peaks and in dips. Those at the Fermi level are averaged over about 0.1 eV, so beside a steep edge they take in its tail.", "The rest of the states lies in shells that aren't named, such as most elements' outer s, or in no orbital, as between the atoms. Most metals' empty p shells aren't projected on, so their neighbours' counts and shares take in part of that weight.", "The d shell of Y is wide enough to take in part of the neighbours' states, so its weight in the filled states and at the Fermi level can be too high."], "structure": {"cell": {"a": 9.835, "c": 3.406}, "sites": [["Y", "4g", 0.1747, 0.6747, 0], ["Mg", "2a", 0, 0, 0], ["Rh", "2c", 0, 0.5, 0.5], ["Rh", "8j", 0.0693, 0.2176, 0.5], ["Si", "4g", 0.376, 0.876, 0]], "relaxed_in": "r²SCAN", "starting_structure": "a calculated one from the Alexandria database"}, "values": {"filled_shells": {"Y 4d": {"electrons_per_atom": 2.0, "centre_eV": -2.98, "lower_mark_eV": -6.5, "upper_mark_eV": -0.7}, "Rh 4d": {"electrons_per_atom": 8.5, "centre_eV": -2.85, "lower_mark_eV": -4.9, "upper_mark_eV": -1.4}, "Si 3p": {"electrons_per_atom": 2.7, "centre_eV": -4.45, "lower_mark_eV": -6.1, "upper_mark_eV": -1.3}}, "states_at_the_fermi_level_per_eV_per_atom": 0.23, "mean_states_per_eV_per_atom_in_ranges_from_the_fermi_level": {"−1.5 to 0 eV": 0.49, "−0.3 to 0 eV": 0.29, "0 to 0.3 eV": 0.22, "0 to 1.5 eV": 0.55}, "shares_at_the_fermi_level_percent": {"Rh 4d": 45, "Y 4d": 21, "Si 3p": 12, "the rest": 22}, "states_at_the_fermi_level_per_eV_per_atom_of_its_element": {"Y 4d": 0.24, "Rh 4d": 0.2, "Si 3p": 0.14}}, "ground_state": {"method": "r²SCAN", "program": "our DFT code", "energy_above_hull_meV_per_atom": 2, "magnetic_order": "none"}, "notes_on_the_results": {"notes": ["Within 1.5 eV of the Fermi level the density of states, per eV and atom and averaged over about 0.1 eV, is highest (1.20) at the lower end of that range. Within 1.5 eV of the Fermi level it is lowest (0.22) at +0.15 eV."]}, "run_times": {"this_property": ["Our DFT code, r²SCAN single point with density of states (20 atoms, 160 k-points, 931-point k-mesh for the density of states): 80 s on 16 vCPUs (Intel Xeon)."]}}